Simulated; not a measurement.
{"formula": "Hf4CoCuAs2", "space_group": "Pm", "property": "Bader charges", "method": {"name": "r²SCAN, with Bader's analysis of the density", "program": "our DFT code", "known_error": "In our tests on over 100 crystals, our DFT code's and VASP's mean charges of an element differed by 0.01 e in the median, and by about 0.3 e at most, in perchlorates, where our DFT code's match a calculation with all the electrons."}, "notes": ["Sites are numbered by element in the order of the structure's list, and are given only where an element's atoms differ by 0.05 e or more.", "A Bader charge is not an oxidation state: in a salt it's usually smaller, and in an alloy it also counts how the atoms share the space.", "Our own script averages the atoms' charges, and gives any maximum of the density on a bond between two like atoms of a non-metal or metalloid to those atoms.", "Electrons between the atoms, as in an electride, count as an atom's unless the density has a maximum there.", "The values leave out spin–orbit coupling.", "The remaining notes are on the crystal's structure and ground state.", "r²SCAN puts the magnetic metals Cr, Fe and Co too low in energy beside many of their compounds, so one that has been made can seem unstable, most of all where that element is among its competing phases.", "r²SCAN can give a metal moments that are too large, or that the real one lacks, and can choose the wrong order."], "values": {"mean_charges_e": {"Hf": 1.49, "Co": -1.5, "Cu": -1.29, "As": -1.58}, "charges_of_unlike_sites_e": {"Hf1": 1.49, "Hf2": 1.47, "Hf3": 1.48, "Hf4": 1.52, "As1": -1.53, "As2": -1.64}, "mean_basin_volumes_Å3": {"Hf": 14.8, "Co": 17.9, "Cu": 17.8, "As": 21.6}}, "structure": {"cell": {"a": 5.272, "b": 3.657, "c": 7.576, "beta": 109.16}, "sites": [["Hf", "1a", 0, 0, 0], ["Hf", "1a", 0.4795, 0, 0.5032], ["Hf", "1b", 0.0718, 0.5, 0.6597], ["Hf", "1b", 0.5426, 0.5, 0.1336], ["Co", "1a", 0.4001, 0, 0.8715], ["Cu", "1b", 0.1397, 0.5, 0.2832], ["As", "1a", 0.9023, 0, 0.3679], ["As", "1b", 0.64, 0.5, 0.7845]], "relaxed_in": "r²SCAN", "starting_structure": "a calculated one from the Open Quantum Materials Database"}, "ground_state": {"method": "r²SCAN", "program": "our DFT code", "energy_above_hull_meV_per_atom": 36, "magnetic_order": "antiferromagnetic"}, "run_times": {"this_property": ["Our DFT code, r²SCAN single point with Bader charges (16 atoms, 384 k-points, spin-polarised): 4.8 min on 16 vCPUs (AMD EPYC)."]}}